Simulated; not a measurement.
{"formula": "Sr2MgZn5", "space_group": "Cmcm", "property": "electric field gradients and quadrupole couplings", "method": {"name": "r²SCAN", "program": "dft", "known_error": "In our tests on 74 crystals, 83 quadrupole couplings of various elements lay typically 10% from the measured ones, and within 25% four times in five, though small ones can be far off."}, "notes": ["The gradients are for atoms at rest. Vzz is the tensor's principal value of largest size. A coupling is the size of eQVzz/h, for the isotope's tabulated quadrupole moment Q (Stone, IAEA, INDC(NDS)-0833, 2021). A site's number counts its element's sites in the structure's order."], "caution": "Some of these results are doubtful; see the notes after them.", "structure": {"cell": {"a": 4.535, "b": 17.172, "c": 9.445}, "sites": [["Sr", "4a", 0, 0, 0], ["Sr", "4c", 0, 0.2075, 0.25], ["Mg", "4c", 0, 0.5606, 0.25], ["Zn", "4c", 0, 0.3969, 0.25], ["Zn", "8f", 0, 0.1808, 0.6127], ["Zn", "8f", 0, 0.3443, 0.5084]], "relaxed_in": "r²SCAN", "starting_structure": "a calculated one from the Alexandria database"}, "values": {"sites": {"Sr1": {"Vzz_1e21_V_per_m2": -4.08, "asymmetry": 0.26, "isotope": "87Sr", "quadrupole_coupling_size_MHz": 30.1, "highest_NQR_line_MHz": 4.99}, "Sr2": {"Vzz_1e21_V_per_m2": -1.26, "asymmetry": 0.96, "isotope": "87Sr", "quadrupole_coupling_size_MHz": 9.27, "highest_NQR_line_MHz": 1.42}, "Mg": {"Vzz_1e21_V_per_m2": 1.66, "asymmetry": 0.53, "isotope": "25Mg", "quadrupole_coupling_size_MHz": 7.99, "highest_NQR_line_MHz": 2.28}, "Zn1": {"Vzz_1e21_V_per_m2": 2.26, "asymmetry": 0.1, "Vzz_axis": "along a", "isotope": "67Zn", "quadrupole_coupling_size_MHz": 6.66, "highest_NQR_line_MHz": 1.99}, "Zn2": {"Vzz_1e21_V_per_m2": 4.27, "asymmetry": 0.58, "Vzz_axis": "at 84° to its shortest bond (to Zn)", "isotope": "67Zn", "quadrupole_coupling_size_MHz": 12.6, "highest_NQR_line_MHz": 3.57}, "Zn3": {"Vzz_1e21_V_per_m2": 3.94, "asymmetry": 0.01, "Vzz_axis": "at 83° to its shortest bond (to Zn)", "isotope": "67Zn", "quadrupole_coupling_size_MHz": 11.6, "highest_NQR_line_MHz": 3.48}}}, "ground_state": {"method": "r²SCAN", "program": "dft", "energy_above_hull_meV_per_atom": 73, "magnetic_order": "none"}, "notes_on_the_results": {"notes": ["At Sr1, Sr2 and Mg, a coarser mesh of k-points may change the gradient by up to a quarter, or by 0.04 × 10²¹ V/m² where it is small.", "Where the asymmetry is near 1, Vzz's sign and axis say little."]}, "run_times": {"this_property": ["r²SCAN single point with electric field gradients, 2 runs (16 atoms): 11 s (270 k-points) and 22 s (540 k-points) on 16 vCPUs (AMD EPYC)."]}}